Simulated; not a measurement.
{"formula": "Li4NdHo3Se8", "space_group": "R-3m", "property": "refractive index and optical absorption", "method": {"name": "r²SCAN by independent particles, moved to HSE06's gap, without excitons, local fields, phonons or spin–orbit coupling", "program": "our DFT code", "known_error": "We have no test with 4f electrons held in the core, and in our tests on 54 other crystals with direct gaps over 1.2 eV, it missed the refractive index measured below the gap by 3% on average."}, "notes": ["The 4f electrons of Nd and Ho are held in the core, so every transition from or to them is missing, and the real crystal can absorb light below these onsets.", "The onsets share the error of HSE06's gap. In our tests on six semiconductors with 4f electrons in the core, HSE06's gap was narrower than the measured one, mostly an edge of absorption, by 0.35 eV on average and by up to 0.6.", "The remaining notes are on the crystal's structure and ground state.", "Nd and Ho are calculated as trivalent, with their 4f electrons held in the core, so those moments and levels are left out. Their PAW files are pslibrary's, regenerated with an added f projector that was set by agreement with VASP.", "The gap in r²SCAN is typically 20 to 30% too narrow, by our tests."], "structure": {"cell": {"a": 8.156, "c": 19.488}, "sites": [["Li", "3a", 0, 0, 0], ["Li", "9e", 0.5, 0, 0], ["Nd", "3b", 0, 0, 0.5], ["Ho", "9d", 0.5, 0, 0.5], ["Se", "6c", 0, 0, 0.2496], ["Se", "18h", 0.1623, 0.8377, 0.0823]], "relaxed_in": "r²SCAN", "starting_structure": "a calculated one from the Alexandria database"}, "values": {"refractive_index_at_long_wavelengths": 2.48, "electronic_permittivity": 6.16, "refractive_index_at_589_nm": 2.66, "refractive_index_at_589_nm_by_polarisation": {"across c": 2.71, "along c": 2.56}, "birefringence_at_long_wavelengths": 0.112, "birefringence_at_589_nm": 0.154, "abbe_number": null, "onset_of_direct_absorption_at_1_per_μm_eV": 3.34, "onset_above_band_gap_eV": 1.05, "onset_of_direct_absorption_at_10_per_μm_eV": 3.44, "direct_absorption_at_589_nm_per_μm": 0, "efficiency_of_an_ideal_solar_cell_0.5_μm_thick_by_direct_absorption_percent": 3.1}, "ground_state": {"method": "r²SCAN", "program": "our DFT code", "energy_above_hull_meV_per_atom": 5, "magnetic_order_without_4f_moments": "none"}, "notes_on_the_results": {"notes": ["Every transition is moved up by 0.39 eV, which makes the least direct gap 2.30 eV, as in HSE06. That is also its band gap. The calculated cell is nearly 4 copies of a smaller one, whose bands it folds together, so the least direct gap here may be an indirect gap of that smaller cell.", "The transition across r²SCAN's least direct gap, at Γ in this cell's folded zone, is forbidden or nearly so: its Kane energy 2|p|²/m is under 0.01 eV. The first transition at that point whose mean Kane energy is 1 eV or more lies 1.12 eV higher.", "Direct absorption that is under 1 per μm, but can still matter in a thick piece, begins at the least direct gap of 2.30 eV.", "Up to 9 eV, the mean ε₂, smoothed by 0.1 eV, has peaks of 11 at 4.0 eV and 11 at 6.2 eV.", "The mean index rises by 0.1674 from 656 to 486 nm, for an Abbe number of 10.0, which doesn't count, since the crystal absorbs at or near those wavelengths.", "Sunlight (AM1.5G) offers 9.0 mA/cm² above the band gap of 2.30 eV, of which a film 500 nm thick on a mirror, with no reflection at its front, absorbs 1.7. With only the radiative loss of a perfect absorber with that gap, a film's efficiency would be 3.1%."]}, "run_times": {"this_property": ["Our DFT code, HSE06 single point with band energies (16 atoms, 3×3×3 k-mesh, bands at 2 k-points): 1.9 min on 16 vCPUs (Intel Xeon).", "Our DFT code, r²SCAN single point with independent-particle optics (16 atoms, 4×4×4 k-mesh, 182 bands, k·p interpolation between the k-points): 2.4 min on 4 vCPUs (Intel Xeon).", "Our DFT code, r²SCAN single point with independent-particle optics (16 atoms, 4×4×4 k-mesh, 1 k-point for the optics, 48 empty bands): 46 s on 4 vCPUs (Intel Xeon).", "Together these used 42 vCPU-minutes."]}}